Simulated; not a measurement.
{"formula": "La2ZrO5", "space_group": "Pnma", "property": "electric field gradients and quadrupole couplings", "method": {"name": "r²SCAN", "program": "dft", "known_error": "In our tests on 74 crystals, 83 quadrupole couplings of various elements lay typically 10% from the measured ones, and within 25% four times in five, though small ones can be far off."}, "notes": ["The gradients are for atoms at rest. Vzz is the tensor's principal value of largest size. A coupling is the size of eQVzz/h, for the isotope's tabulated quadrupole moment Q (Stone, IAEA, INDC(NDS)-0833, 2021). A site's number counts its element's sites in the structure's order.", "The remaining notes are on the crystal's structure and ground state.", "The gap in r²SCAN is typically 20 to 30% too narrow, by our tests."], "caution": "Some of these results are doubtful; see the notes after them.", "structure": {"cell": {"a": 7.765, "b": 3.907, "c": 16.525}, "sites": [["La", "4c", 0.1159, 0.25, 0.0832], ["La", "4c", 0.1322, 0.25, 0.7433], ["Zr", "4c", 0.1236, 0.25, 0.4289], ["O", "4c", 0.2882, 0.25, 0.3323], ["O", "4c", 0.3516, 0.25, 0.4986], ["O", "4c", 0.3922, 0.25, 0.6738], ["O", "4c", 0.4059, 0.25, 0.9671], ["O", "4c", 0.413, 0.25, 0.1518]], "relaxed_in": "r²SCAN", "starting_structure": "a calculated one from the Alexandria database"}, "values": {"sites": {"La1": {"Vzz_1e21_V_per_m2": 18.3, "asymmetry": 0.59, "Vzz_axis": "at 67° to its shortest bond (to O)", "isotope": "139La", "quadrupole_coupling_size_MHz": 91.3, "highest_NQR_line_MHz": 18.9}, "La2": {"Vzz_1e21_V_per_m2": 26.1, "asymmetry": 0.78, "Vzz_axis": "at 79° to its shortest bond (to O)", "isotope": "139La", "quadrupole_coupling_size_MHz": 130, "highest_NQR_line_MHz": 26.0}, "Zr": {"Vzz_1e21_V_per_m2": 6.5, "asymmetry": 0.56, "isotope": "91Zr", "quadrupole_coupling_size_MHz": 27.7, "highest_NQR_line_MHz": 7.87}, "O1": {"Vzz_1e21_V_per_m2": -1.53, "asymmetry": 0.86, "isotope": "17O", "quadrupole_coupling_size_MHz": 0.949, "highest_NQR_line_MHz": 0.257}, "O2": {"Vzz_1e21_V_per_m2": 0.87, "asymmetry": 0.11, "isotope": "17O", "quadrupole_coupling_size_MHz": 0.54, "highest_NQR_line_MHz": 0.162}, "O3": {"Vzz_1e21_V_per_m2": -1.67, "asymmetry": 0.43, "isotope": "17O", "quadrupole_coupling_size_MHz": 1.04, "highest_NQR_line_MHz": 0.301}, "O4": {"Vzz_1e21_V_per_m2": 0.67, "asymmetry": 0.71, "isotope": "17O", "quadrupole_coupling_size_MHz": 0.417, "highest_NQR_line_MHz": 0.116}, "O5": {"Vzz_1e21_V_per_m2": -0.65, "asymmetry": 0.84, "isotope": "17O", "quadrupole_coupling_size_MHz": 0.4, "highest_NQR_line_MHz": 0.109}}}, "ground_state": {"method": "r²SCAN", "program": "dft", "energy_above_hull_meV_per_atom": 20, "magnetic_order": "none"}, "notes_on_the_results": {"notes": ["Where the asymmetry is near 1, Vzz's sign and axis say little."]}, "run_times": {"this_property": ["r²SCAN single point with electric field gradients (32 atoms, 80 k-points): 10 s on 16 vCPUs (AMD EPYC)."]}}